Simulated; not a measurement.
{"fragment": "B", "formula": "B", "face": "tetragonal WSi₂(112)", "about": "Part of a survey of atoms and small clusters of C, B, Si and P, some with N or O, which a precursor or co-reactant might leave in the thermal atomic layer deposition of WSi2 on itself. The slab was cut from the crystal at rev-vdW-DF2's lattice (a = 3.226, c = 7.858 Å), and is 8.4 Å thick, with its lowest 57% of atoms held and Si outermost. In rev-vdW-DF2 it had the lowest surface energy of 19 endings of 9 low-index faces that aren't polar, each in its smallest cell, at chemical potentials midway between those of the film's equilibria with its two neighbouring solids. In rev-vdW-DF2's tests of this slab with Cl, CO and an adatom, a finer k-mesh than the energies' moved an energy of adsorption by up to 0.005 eV (0.3%), a wider cell (where the site was the same) by 0.04 eV (2.4%), and more held layers by 0.09 eV (5.5%), where the percentages are of those energies' mean size. Its outer atoms shift off their symmetric places, in patterns that lie within 0.02 eV a cell of one another. The film is taken to be this form of the crystal, though it may grow in another, or be amorphous.", "method": "Plane-wave PAW DFT. rev-vdW-DF2 made the structures and vibrations, from starts that learned potentials proposed, and r²SCAN+rVV10, optB88-vdW and RPBE are single points on those structures. optB88-vdW is close kin to rev-vdW-DF2, so their agreement shows little, and RPBE has no dispersion, so it binds large fragments too weakly. A star marks what is adsorbed. Each fragment is alone in its cell on a clean face, where a film that grows is crowded and rough. Energies are electronic, with no zero-point energy unless they say so. The slab is W24Si60, with its lowest 48 atoms held, in a cell of 1.24 nm² by 22.5 Å, with a dipole correction. Its k-mesh is 2×2 shifted for structures and 3×3 for energies, which are extrapolated from a Gaussian smearing of 0.2 eV. Each energy had a search for lower electronic states. rev-vdW-DF2's also tested for a magnet, and the other methods have spin only where it found one. Free molecules and solids were relaxed in rev-vdW-DF2 too, in cells and meshes of their own, and each method has one cutoff for them and the slab. Atoms count as bonded within 1.22 times the sum of their covalent radii plus 0.1 Å, and hollows of different stacking aren't told apart. Wavenumbers are with the slab held still, so by the reduced mass the stretch of a bond to one of its atoms is too low, by up to about half where that atom is much the lighter.", "search": "The learned potential PET-MAD relaxed 32 starts, which were made by docking it at random sites. Another learned potential relaxed 48 more starts. DFT relaxed 5 of the proposed structures.", "known_errors": ["Against 9 binding energies of H, O and small molecules on Ru, Rh and Ir, derived from measurements, the mean absolute error was 0.33 eV (29% of the mean size) in rev-vdW-DF2, 0.49 (43%) in r²SCAN+rVV10, 0.33 (29%) in optB88-vdW and 0.29 (25%) in RPBE. In rev-vdW-DF2, all of them were too strong. RPBE's error is mostly that of NH₃ and two alkanes, which it binds too weakly or not at all. In rev-vdW-DF2, 7 differences between them of over 0.2 eV (0.61 on average) were 25% off, and 100% had the right sign. So rev-vdW-DF2 missed our pass mark (0.2 eV and 25%, with differences under 50% off and 85% right in sign). Trends between faces are barely tested. No measured case had a halogen, a precursor or a large ligand, or was on Mo or a compound.", "No measured case had B, Si, P, a bare cluster or a C–C scission, and the error in an energy of formation grows with each atom.", "A random 75 early fragments were searched again, about three times as hard and from another seed. In rev-vdW-DF2 that found a state over 0.1 eV lower (3% of a mean formation energy) in 6 of them, by at most 0.8 eV. The larger ones among them had had about 50 to 65 starts on PET-MAD, where later ones have 112."], "formation_energy_eV": {"reaction": "BH3(g) → B* + 1.5 H2(g)", "rev-vdW-DF2": -0.48, "r²SCAN+rVV10": -0.42, "optB88-vdW": -0.37, "RPBE": -0.21, "range": "0.27 eV, 73% of their mean size (0.11 eV without RPBE)", "signs": "agree"}, "in_rev-vdW-DF2": {"bonded": "B to 4 Si and 3 W", "bonds_to_the_slab_Å": {"B1–Si(s)": [2.01, 2.01, 2.02, 2.25], "B1–W(s)": [2.45, 2.51, 2.67]}, "bader_charge_e": -1.67, "work_function_eV": {"clean": 4.63, "with_it": 4.66}, "d_band_centre_of_the_bonded_atoms_when_clean_eV": -0.3, "largest_move_of_a_slab_atom_Å": 0.71, "wavenumbers_cm-1": "370 574 617", "poses_and_their_eV_above_it_on_the_structures_mesh": [["B to 4 Si and 3 W", 0.0], ["B to 2 Si and 1 W", 0.58], ["B to 4 Si and 1 W", 0.59], ["B to 4 Si and 1 W", 0.69]], "structure_Å": "B1 0.00 0.00 -0.99; W(s) -1.67 0.10 -3.07; Si(s) 0.88 -0.80 -2.61; Si(s) -0.12 1.87 -1.72; W(s) 2.33 0.90 -1.21; W(s) -0.86 -2.28 -1.21; Si(s) -1.90 -0.05 -0.31; Si(s) 1.46 -0.91 0.46"}, "doubts": ["Some of these results are doubtful; see the notes after them."], "notes_on_the_results": {"doubts": ["It has an atom of B sunk below the slab's outer ones, and lies 0.58 eV in rev-vdW-DF2 under its lowest pose without that. Sites under a face weren't sought, so another face's or fragment's may have been missed."]}, "run_times": ["a search for a fragment's poses with the learned potential PET-MAD (85 atoms): 69 s on 16 vCPUs (Intel Xeon).", "relaxations with a learned potential, and not DFT (85 atoms): 9 s on one shared H100.", "rev-vdW-DF2 relaxation of a slab, 6 runs (84 to 85 atoms): 26 to 135 s each on 16 vCPUs (AMD EPYC, Intel Xeon).", "rev-vdW-DF2 single point on a slab, with a search for lower electronic states, 3 runs (84 to 85 atoms): 18 to 300 s each on 16 vCPUs (AMD EPYC).", "r²SCAN+rVV10 single point on a slab, with a search for lower electronic states, 2 runs (84 to 85 atoms): 68 to 91 s each on 16 vCPUs (AMD EPYC).", "optB88-vdW single point on a slab, with a search for lower electronic states, 2 runs (84 to 85 atoms): 23 to 45 s each on 16 vCPUs (AMD EPYC).", "RPBE single point on a slab, with a search for lower electronic states, 2 runs (84 to 85 atoms): 18 to 48 s each on 16 vCPUs (AMD EPYC).", "rev-vdW-DF2 force constants of an adsorbate by finite differences in the DFT code (85 atoms): 136 s on 16 vCPUs (Intel Xeon)."]}